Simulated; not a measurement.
{"formula": "BaMn2Ge2", "space_group": "I4/mmm", "property": "Bader charges", "method": {"name": "r²SCAN, with Bader's analysis of the density", "program": "our DFT code", "known_error": "In our tests on over 100 crystals, our DFT code's and VASP's mean charges of an element differed by 0.01 e in the median, and by about 0.3 e at most, in perchlorates, where our DFT code's match a calculation with all the electrons."}, "notes": ["A Bader charge is not an oxidation state: in a salt it's usually smaller, and in an alloy it also counts how the atoms share the space.", "Our own script averages the atoms' charges, and gives any maximum of the density on a bond between two like atoms of a non-metal or metalloid to those atoms.", "Electrons between the atoms, as in an electride, count as an atom's unless the density has a maximum there.", "The remaining notes are on the crystal's structure and ground state.", "r²SCAN can give a metal moments that are too large, or that the real one lacks, and can choose the wrong order.", "r²SCAN's large moments on Mn made several metals' volumes over 5% too large in our tests."], "structure": {"cell": {"a": 4.472, "c": 10.969}, "sites": [["Ba", "2a", 0, 0, 0], ["Mn", "4d", 0, 0.5, 0.25], ["Ge", "4e", 0, 0, 0.3729]], "relaxed_in": "r²SCAN", "starting_structure": "a calculated one from the Materials Project"}, "values": {"mean_charges_e": {"Ba": 1.23, "Mn": 0.52, "Ge": -1.14}, "mean_basin_volumes_Å3": {"Ba": 25.5, "Mn": 15.8, "Ge": 26.3}}, "ground_state": {"method": "r²SCAN", "program": "our DFT code", "energy_above_hull_meV_per_atom": 0, "magnetic_order": "antiferromagnetic"}, "run_times": {"this_property": ["Our DFT code, r²SCAN single point with Bader charges (5 atoms, 864 k-points, spin-polarised): 43 s on 4 vCPUs (AMD EPYC)."]}}